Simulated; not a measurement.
{"formula": "Ca6Si2NF", "space_group": "Fm-3m", "property": "band gap", "method": {"name": "HSE06, without phonons or spin–orbit coupling, but for the values that name the coupling", "program": "dft"}, "structure": {"cell": {"a": 9.524}, "sites": [["Ca", "24e", 0.2426, 0, 0], ["Si", "8c", 0.25, 0.25, 0.25], ["N", "4a", 0, 0, 0], ["F", "4b", 0.5, 0.5, 0.5]], "relaxed_in": "r²SCAN", "starting_structure": "a calculated one from the Alexandria database"}, "values": {"band_gap_eV": 0.67, "gap_type": "direct", "valence_top_at": "Γ", "conduction_bottom_at": "Γ", "least_direct_gap_eV": 0.67, "band_gap_with_spin_orbit_eV": 0.66}, "ground_state": {"method": "r²SCAN", "program": "dft", "energy_above_hull_meV_per_atom": 0, "band_gap_eV": 0.39, "magnetic_order": "none"}, "notes_on_the_results": {"notes": ["The gap with spin–orbit coupling is HSE06's, less the 0.01 eV that the coupling takes from the gap in r²SCAN on this structure."], "on_the_method": {"known_error": "In our tests on 27 semiconductors to which it gave under 1 eV, HSE06 missed the measured gap by 0.2 eV on average."}}, "run_times": {"this_property": ["HSE06 single point (10 atoms, 4×4×4 k-mesh): 10 s on 16 vCPUs (AMD EPYC).", "r²SCAN+SOC single point with band energies (10 atoms, 4×4×4 k-mesh, with a search for the band edges over many further k-points): 12 s on 16 vCPUs (AMD EPYC).", "Together these used 5.9 vCPU-minutes.", "Of these, the runs added for a study of the band edges with spin–orbit coupling (methods run: r²SCAN+SOC) used 3.2 vCPU-minutes.", "A calculation may also rest on runs that weren't added for it."]}}